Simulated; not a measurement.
{"formula": "LaIn", "space_group": "Pm-3m", "property": "shifts of the vibrations at Γ with pressure", "method": {"name": "harmonic modes at Γ, from force constants by perturbation theory in r²SCAN, in cells with 2% less and more volume, with the shape and atoms relaxed", "program": "The DFT code, with our own scripts for the modes and their slopes", "known_error": "In our only test on a metal, Sb, the slope was nearly twice the measured one, while in 14 insulators without moments, half of 62 measured slopes, all under 10 cm⁻¹ per GPa, were met within 0.4."}, "notes": ["A Grüneisen parameter is −d ln ν/d ln V, and a slope is that times the frequency over the bulk modulus, both at zero pressure and 0 K.", "In our tests, two codes' Grüneisen parameters differed by up to 0.15 for lines above 170 cm⁻¹, and mostly by up to 0.4 for those from 90 to 150, and none under 90 was compared. For a line near 90 cm⁻¹ that pressure softens fast, they were −5.9 and −4.4.", "In our tests on 20 non-magnetic metals in r²SCAN, 1.5 times the k-points along each axis changed the highest line's Grüneisen parameter by 3% or less in 18, and by 10 and 14% in the other two.", "The k-points can move a metal's low modes far: in our tests a denser mesh raised one by half in one metal, and made a large imaginary one real in another.", "The remaining notes are on the crystal's structure and ground state.", "A real form can lie above another if it is made at high pressure or temperature. DFT can also misrank two forms, as r²SCAN puts rutile above anatase, and hcp Co above bcc."], "caution": "Some of these results are doubtful; see the notes after them.", "structure": {"cell": {"a": 3.956}, "sites": [["La", "1a", 0, 0, 0], ["In", "1b", 0.5, 0.5, 0.5]], "relaxed_in": "r²SCAN", "starting_structure": "a calculated one from the Materials Project"}, "values": {"highest_mode_slope_cm-1_per_GPa": 4.1, "highest_mode_gruneisen_parameter": 2.1, "least_gruneisen_parameter_of_modes_from_50_cm-1": 2.1, "modes": [{"frequency_cm-1": 99, "symmetry": "T1u", "allowed_in": "infrared", "gruneisen_parameter": 2.1, "slope_cm-1_per_GPa": 4.1, "kinetic_energy_and_motion": "In 55%, La 45%"}], "bulk_modulus_GPa": 51}, "ground_state": {"method": "r²SCAN", "program": "dft", "energy_above_hull_meV_per_atom": 19, "magnetic_order": "none"}, "notes_on_the_results": {"notes": ["If it's really a metal, free electrons largely hide the infrared lines.", "A separate calculation of its harmonic spectrum, by frozen waves, found no imaginary mode at its own wavevectors.", "The remaining notes are on the crystal's structure and ground state.", "The crystal lies 19 meV per atom above another structure of this formula, one from our own calculations in space group I4/mmm."]}, "run_times": {"this_property": ["r²SCAN relaxation in a fixed cell, 3 runs (2 atoms, 3,456 k-points, 1 step): 8 s each on 4 vCPUs (AMD EPYC), summing to 24 s.", "r²SCAN DFPT Γ-point phonons with their ground state, 3 runs (2 atoms, 3,456 k-points): 25 to 30 s each on 16 vCPUs (AMD EPYC), summing to 82 s.", "Together these used 23 vCPU-minutes."]}}